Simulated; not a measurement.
{"formula": "Ni5Zn4", "space_group": "I4/mmm", "property": "Bader charges", "method": {"name": "r²SCAN, with Bader's analysis of the density", "program": "our DFT code", "known_error": "In our tests on over 100 crystals, our DFT code's and VASP's mean charges of an element differed by 0.01 e in the median, and by about 0.3 e at most, in perchlorates, where our DFT code's match a calculation with all the electrons."}, "notes": ["A Bader charge is not an oxidation state: in a salt it's usually smaller, and in an alloy it also counts how the atoms share the space.", "Our own script averages the atoms' charges, and gives any maximum of the density on a bond between two like atoms of a non-metal or metalloid to those atoms.", "Electrons between the atoms, as in an electride, count as an atom's unless the density has a maximum there."], "caution": "The crystal's structure or ground state is in some doubt; see the notes after the results.", "values": {"mean_charges_e": {"Ni": -0.17, "Zn": 0.21}, "mean_basin_volumes_Å3": {"Ni": 11.6, "Zn": 11.6}}, "structure": {"cell": {"a": 7.553, "c": 3.662}, "sites": [["Ni", "2a", 0, 0, 0], ["Ni", "8h", 0.3352, 0.3352, 0], ["Zn", "8i", 0.3173, 0, 0]], "relaxed_in": "r²SCAN", "starting_structure": "a calculated one from the Alexandria database"}, "ground_state": {"method": "r²SCAN", "program": "our DFT code", "energy_above_hull_meV_per_atom": 72, "magnetic_order": "ferromagnetic", "kind_of_order_is_decided_in_this_method": false}, "notes_on_the_results": {"notes": ["The remaining notes are on the crystal's structure and ground state.", "The magnetic order is undecided, since the lowest states are too close to rank with confidence. DFT often gives a metal weak moments that the real one lacks, so this one's may not be real."]}, "run_times": {"this_property": ["Our DFT code, r²SCAN single point with Bader charges (9 atoms, 1,029 k-points, spin-polarised): 46 s on 16 vCPUs (AMD EPYC)."]}}